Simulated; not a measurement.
{"formula": "Pd8Te2Se", "space_group": "C2/m", "property": "orbital make-up of the electronic states", "method": {"name": "r²SCAN, with Löwdin's projections of the states", "program": "our DFT code", "known_error": "In our tests on 61 crystals, our DFT code and VASP agreed within 0.05 eV on a centre and 1 point on a share nine times in ten, but another choice of orbitals often changes a share by 10 to 60% of itself, and typically moves a centre by 0.1 eV, or by 0.3 for an early metal's d and 0.7 for a metal's p."}, "notes": ["Our DFT code projects the states on free atoms' orbitals, made orthogonal by Löwdin's method, and our own script averages over energy, so counts and shares are approximate.", "A shell's centre is the mean energy of the middle 80% of its filled states, over all its element's atoms, and its marks are the means around their 10% and 90% points. Its count includes its share of the bonds, so a formally empty shell has one too.", "Energies are from the Fermi level, and states are counted down to −12 eV, or −17 for Te 5s, Te 5p and Se 4p. A shell may have gaps between its marks, so its centre is a mean and needn't be a level. Weight in a distant band can pull a mark far out, and the centre too.", "Densities of states are of both spins, and are converged to about 5%, except beside narrow peaks and in dips. Those at the Fermi level are averaged over about 0.1 eV, so beside a steep edge they take in its tail.", "The rest of the states lies in shells that aren't named, such as most elements' outer s, or in no orbital, as between the atoms. Most metals' empty p shells aren't projected on, so their neighbours' counts and shares take in part of that weight.", "These states are calculated without spin–orbit coupling, which would split Se 4p and Te 5p."], "values": {"filled_shells": {"Pd 4d": {"electrons_per_atom": 9.3, "centre_eV": -2.73, "lower_mark_eV": -4.9, "upper_mark_eV": -1.1}, "Te 5s": {"electrons_per_atom": 1.7, "centre_eV": -12.66, "lower_mark_eV": -13.3, "upper_mark_eV": -5.0}, "Te 5p": {"electrons_per_atom": 3.9, "centre_eV": -5.09, "lower_mark_eV": -6.8, "upper_mark_eV": -1.0}, "Se 4p": {"electrons_per_atom": 4.3, "centre_eV": -4.95, "lower_mark_eV": -6.8, "upper_mark_eV": -0.8}}, "states_at_the_fermi_level_per_eV_per_atom": 0.44, "mean_states_per_eV_per_atom_in_ranges_from_the_fermi_level": {"−1.5 to 0 eV": 1.0, "−0.3 to 0 eV": 0.49, "0 to 0.3 eV": 0.43, "0 to 1.5 eV": 0.36}, "shares_at_the_fermi_level_percent": {"Pd 4d": 56, "Te 5p": 16, "Se 4p": 10, "Te 5s": 5, "the rest": 13}, "states_at_the_fermi_level_per_eV_per_atom_of_its_element": {"Pd 4d": 0.34, "Te 5s": 0.12, "Te 5p": 0.38, "Se 4p": 0.51}}, "structure": {"cell": {"a": 14.081, "b": 4.349, "c": 7.008, "beta": 119.01}, "sites": [["Pd", "4i", 0.0732, 0, 0.4161], ["Pd", "4i", 0.1769, 0, 0.9038], ["Pd", "4i", 0.3071, 0, 0.6826], ["Pd", "4i", 0.4572, 0, 0.1456], ["Te", "4i", 0.3284, 0, 0.3321], ["Se", "2a", 0, 0, 0]], "relaxed_in": "r²SCAN", "starting_structure": "a calculated one from the Alexandria database"}, "ground_state": {"method": "r²SCAN", "program": "our DFT code", "energy_above_hull_meV_per_atom": 48, "magnetic_order": "none"}, "notes_on_the_results": {"notes": ["Within 1.5 eV of the Fermi level the density of states, per eV and atom and averaged over about 0.1 eV, is highest (2.20) at the lower end of that range. Within 1.5 eV of the Fermi level it is lowest (0.13) at +1.45 eV."]}, "run_times": {"this_property": ["Our DFT code, r²SCAN single point with density of states (11 atoms, 486 k-points, 2,816-point k-mesh for the density of states): 55 s on 16 vCPUs (AMD EPYC)."]}}